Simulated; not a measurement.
{"formula": "C22H40N14S4", "space_group": "P-1", "property": "relaxed structure and formation energy", "method": {"name": "r²SCAN+rVV10", "program": "dft", "known_error": "On molecular and organic crystals with hydrogen in our tests, none with a Hubbard U, it put 14 formation energies 0.1 eV per atom below their measured enthalpies, and made volumes 5% too small, on average. Its competing phases and elements may have used any of our builds. Put on one zero, their energies agreed within 0.13 meV per atom in nine of ten, but about one magnetic run in fifty ended in another state."}, "notes": ["The hull is built from a list of measured and predicted phases of these elements, in the same method. Most of those were relaxed by a learned potential and then loosely by DFT, which in a few left the potential's cell as it was.", "The formation energy leaves out zero-point energy, which matters with so much hydrogen, and in our tests those of compounds rich in N–H bonds lay 0.06 to 0.19 eV per atom below their measured enthalpies.", "The cohesive energy is relative to free atoms, and not to free molecules.", "An organic compound can lie far above the hull and still keep, since its bonds change only over high barriers.", "The groups are judged by their atoms' distances, and leave out bonds to metals.", "A label such as C1 counts that element's sites, in the structure's order.", "The formation energy is relative to graphite, H₂ molecules, N₂ molecules and orthorhombic S₈.", "Our list of phases has no other structure of this formula, so none was compared.", "In a crystal of molecules, the gap in r²SCAN+rVV10 was typically 35 to 45% narrower than by G₀W₀ in our tests."], "values": {"formation_energy_eV_per_atom": -0.139, "energy_above_hull_meV_per_atom": 122, "cohesive_energy_eV_per_atom": 4.42, "band_gap_eV": 2.9, "gap_is_direct": false, "least_direct_gap_eV": 2.92, "density_g_per_cm3": 1.38, "volume_Å3_per_atom": 9.48, "magnetic_order": "none", "covalent_groups_of_non_metals_per_formula_unit": {"C6H8N2": 3, "CH4N2S": 4}, "dimensions_of_bonding": 0, "is_polar": false, "nearest_neighbours_Å": {"H–N": 1.01, "C–H": 1.09, "C–N": 1.33, "C–S": 1.71}, "neighbours": {"C1, C6 and C11": "1 H at 1.09 Å, 1 N at 1.33 Å and 1 C at 1.39 to 1.40 Å (N–C–C 122 to 123°)", "C2, C7 and C8": "3 H at 1.09 to 1.10 Å and 1 C at 1.49 Å", "C3 and C9": "2 N at 1.33 to 1.34 Å (118° apart) and 1 S at 1.71 Å", "C4, C5 and C10": "1 N at 1.34 Å and 2 C at 1.39 to 1.49 Å", "H1": "1 N at 1.02 Å, facing 1 N at 2.07 Å (N–H···N 166°)", "H2, H3, H4, H6, H9, H10, H12, H13, H15, H16, H18 and H19": "1 C at 1.09 to 1.10 Å", "H5, H8, H14 and H17": "1 N at 1.02 Å, facing 1 S at 2.30 to 2.39 Å (N–H···S 158 to 174°)", "H7 and H11": "1 N at 1.01 to 1.02 Å, facing 1 S at 2.52 to 2.70 Å (N–H···S 146 to 150°)", "H20": "1 N at 1.03 Å, facing 1 N at 1.87 Å (N–H···N 170°)", "N1, N3, N5 and N6": "2 H at 1.01 to 1.03 Å (119 to 120° apart) and 1 C at 1.33 to 1.34 Å", "N2, N4 and N7": "2 C at 1.33 to 1.34 Å (117 to 118° apart)", "S1 and S2": "1 C at 1.71 Å"}, "lowest_mixture_of_other_formulas": [{"formula": "(NH4)2S", "space_group": "Fm-3m", "share_of_atoms": 0.55, "formation_energy_eV_per_atom": -0.377, "structure_is_from": "OQMD"}, {"formula": "C", "share_of_atoms": 0.244}, {"formula": "C3H6N6", "space_group": "P2_1/c", "share_of_atoms": 0.156, "formation_energy_eV_per_atom": -0.23}, {"formula": "NH3", "space_group": "P2_13", "share_of_atoms": 0.05, "formation_energy_eV_per_atom": -0.365, "structure_is_from": "the Materials Project"}], "energy_above_that_mixture_meV_per_atom": 122}, "structure": {"cell": {"a": 7.701, "b": 9.039, "c": 11.018, "alpha": 89.23, "beta": 82.3, "gamma": 86.54}, "sites": [["C", "2i", 0.014, 0.2048, 0.1172], ["C", "2i", 0.0441, 0.8909, 0.6649], ["C", "2i", 0.0448, 0.5608, 0.2846], ["C", "2i", 0.0459, 0.0995, 0.2066], ["C", "2i", 0.214, 0.0839, 0.9749], ["C", "2i", 0.2422, 0.9769, 0.064], ["C", "2i", 0.3133, 0.0738, 0.8493], ["C", "2i", 0.3478, 0.7613, 0.395], ["C", "2i", 0.4232, 0.5698, 0.8007], ["C", "2i", 0.4276, 0.8862, 0.45], ["C", "2i", 0.4218, 0.0295, 0.4015], ["H", "2i", 0.0225, 0.6712, 0.1221], ["H", "2i", 0.0443, 0.1465, 0.3969], ["H", "2i", 0.0822, 0.7029, 0.8615], ["H", "2i", 0.0842, 1.0003, 0.6329], ["H", "2i", 0.1107, 0.4277, 0.4251], ["H", "2i", 0.1583, 0.8129, 0.6582], ["H", "2i", 0.1909, 0.5307, 0.1179], ["H", "2i", 0.2332, 0.3913, 0.281], ["H", "2i", 0.2325, 0.1164, 0.7811], ["H", "2i", 0.2463, 0.7148, 0.4611], ["H", "2i", 0.2799, 0.387, 0.8107], ["H", "2i", 0.2866, 0.7982, 0.3153], ["H", "2i", 0.3325, 0.8814, 0.0399], ["H", "2i", 0.3198, 0.5303, 0.6447], ["H", "2i", 0.3611, 0.9597, 0.8284], ["H", "2i", 0.3596, 0.0536, 0.3201], ["H", "2i", 0.3811, 0.4213, 0.9409], ["H", "2i", 0.4284, 0.1405, 0.8424], ["H", "2i", 0.4474, 0.672, 0.3691], ["H", "2i", 0.45, 0.6869, 0.6387], ["N", "2i", 0.0898, 0.5909, 0.1659], ["N", "2i", 0.0964, 0.1977, 0.0027], ["N", "2i", 0.1336, 0.4498, 0.3337], ["N", "2i", 0.1603, 0.9838, 0.1777], ["N", "2i", 0.3475, 0.4545, 0.858], ["N", "2i", 0.3969, 0.5973, 0.6854], ["N", "2i", 0.493, 0.1411, 0.4504], ["S", "2i", 0.123, 0.3392, 0.6294], ["S", "2i", 0.4512, 0.3189, 0.1267]], "relaxed_in": "r²SCAN+rVV10", "before_relaxation": {"source": "a measured one from the Crystallography Open Database", "space_group": "P-1", "cell": {"a": 7.994, "b": 9.033, "c": 11.134, "alpha": 89.98, "beta": 83.25, "gamma": 85.25}, "sites": [["C", "2i", 0.0174, 0.2036, 0.1169], ["C", "2i", 0.0349, 0.8914, 0.6684], ["C", "2i", 0.0438, 0.56, 0.287], ["C", "2i", 0.0519, 0.0989, 0.2044], ["C", "2i", 0.2123, 0.0823, 0.9766], ["C", "2i", 0.2437, 0.9761, 0.064], ["C", "2i", 0.308, 0.0716, 0.8525], ["C", "2i", 0.3463, 0.7646, 0.3958], ["C", "2i", 0.4249, 0.5712, 0.8024], ["C", "2i", 0.4269, 0.8882, 0.4507], ["C", "2i", 0.428, 0.0295, 0.4004], ["H", "2i", 0.03, 0.656, 0.1343], ["H", "2i", 0.0426, 0.1426, 0.3856], ["H", "2i", 0.0657, 0.7165, 0.8615], ["H", "2i", 0.0686, 0.9895, 0.643], ["H", "2i", 0.116, 0.434, 0.4109], ["H", "2i", 0.1354, 0.8208, 0.6649], ["H", "2i", 0.17, 0.54, 0.1316], ["H", "2i", 0.219, 0.404, 0.2952], ["H", "2i", 0.2341, 0.1099, 0.7933], ["H", "2i", 0.2502, 0.7366, 0.4516], ["H", "2i", 0.288, 0.408, 0.8221], ["H", "2i", 0.3067, 0.7978, 0.3194], ["H", "2i", 0.3247, 0.8948, 0.0421], ["H", "2i", 0.33, 0.543, 0.6531], ["H", "2i", 0.3465, 0.9676, 0.8334], ["H", "2i", 0.3754, 0.0477, 0.329], ["H", "2i", 0.38, 0.431, 0.9267], ["H", "2i", 0.406, 0.1305, 0.8496], ["H", "2i", 0.4293, 0.6786, 0.3804], ["H", "2i", 0.436, 0.676, 0.6511], ["N", "2i", 0.0851, 0.5883, 0.1699], ["N", "2i", 0.0962, 0.1968, 0.0035], ["N", "2i", 0.1373, 0.4537, 0.3367], ["N", "2i", 0.1658, 0.9831, 0.1766], ["N", "2i", 0.3522, 0.4587, 0.8586], ["N", "2i", 0.3931, 0.5996, 0.6897], ["N", "2i", 0.4998, 0.1403, 0.4484], ["S", "2i", 0.125, 0.3441, 0.6307], ["S", "2i", 0.4464, 0.3231, 0.1279]]}}, "measured": ["Measured at 100 K: a = 7.994 Å, b = 9.033 Å, c = 11.134 Å, α = 89.98°, β = 83.25° and γ = 85.25° (Taouss et al., CrystEngComm, 2016; COD 7224174). The relaxed volume is 4.7% smaller. In the measured cell, the relaxed fractional coordinates put every atom but H within 0.08 Å of its measured place, and every H within 0.25 Å. A measured place of H is often rough, above all where it was found with X-rays, which hardly see H and put it too near the atom that it is bonded to."], "notes_on_the_results": {"notes": ["DFT reaches this structure both by itself and after a learned potential has taken the relaxation's first steps. No distortion of lower symmetry was looked for, except any that an order of spins or orbitals brings, so the crystal may be unstable against one.", "The strongest bonds, judged by their lengths, form separate C₆H₈N₂ and CH₄N₂S groups, and the shortest contact between those is H–N at 1.87 Å. Between atoms other than H it is N–N at 2.89 Å.", "No moments survive from a start with parallel spins.", "The band gap is indirect, from the zone-boundary point k = (0, 0.5, 0) to the zone-boundary point k = (0, 0.5, 0.5). At their nearest, the two edges' k-points lie 0.29 Å⁻¹ apart. The least direct gap lies at a point near k = (0.02, 0.48, −0.37). Here k is in the reciprocal axes of the conventional cell."]}, "run_times": {"relaxation_and_ground_state": ["The learned potential PET-MAD, first guess at the structure, which DFT may not use (80 atoms): 77 s on 4 vCPUs (AMD EPYC).", "r²SCAN+rVV10 single point, 2 runs (80 atoms, 12 k-points, spin-polarised): 14 to 25 s each on 16 vCPUs (Intel Xeon).", "r²SCAN+rVV10 relaxation, 5 runs (80 atoms): from 26 s (12 k-points, 2 steps) to 52 s (12 k-points, 14 steps) on 16 vCPUs (Intel Xeon), summing to 3.1 min.", "r²SCAN+rVV10 single point with band energies, 3 runs (80 atoms, 12 k-points): from 15 s (bands at 24 k-points) to 32 s (bands at 65 k-points) on 16 vCPUs, summing to 65 s.", "Together these used 83 vCPU-minutes."]}}